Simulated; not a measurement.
{"formula": "AlTi4N3", "space_group": "P6_3/mmc", "property": "the elastic constants, and the bulk, shear and Young's moduli, in a hybrid", "method": {"name": "small strains in a hybrid, starting from the crystal as relaxed in HSEsol", "program": "dft", "run_in": "HSEsol", "as_run": ["The DFT code strained the relaxed crystal in HSEsol. Its stresses are corrected for a coarse k-mesh by runs of r²SCAN. r²SCAN has next to no gap there, so that correction is rough."], "in_general": "The crystal is strained slightly along each independent direction, in the hybrid that relaxed it and its own magnetic order. Each cell's atoms are relaxed on a coarse k-mesh, and r²SCAN's change of stress on a fine one corrects for that, except in a magnetic or correlated insulator, or where a strain nearly closes r²SCAN's gap. The moduli are Hill's means at 0 K. The DFT code relaxes the crystal and each strained cell's atoms, and gives the stresses. Our own scripts combine them and fit the constants."}, "caution": "Some of these results are doubtful; see the notes after them.", "structure": {"cell": {"a": 2.946, "c": 23.134}, "sites": [["Al", "2c", "1/3", "2/3", 0.25], ["Ti", "4e", 0, 0, 0.1541], ["Ti", "4f", "1/3", "2/3", 0.0539], ["N", "2a", 0, 0, 0], ["N", "4f", "1/3", "2/3", 0.6051]], "relaxed_in": "HSEsol", "starting_structure": "a measured one from the Crystallography Open Database"}, "values": {"bulk_modulus_in_GPa": 233, "shear_modulus_in_GPa": 177, "Young's_modulus_in_GPa": 423}, "notes_on_the_results": {"notes": ["The DFT code strained the relaxed crystal in HSEsol. Its stresses are corrected for a coarse k-mesh by runs of r²SCAN. r²SCAN has next to no gap there, so that correction is rough.", "Elastic constants in GPa (atoms relaxed under strains of about 2%, x along a and y in the plane of a and b): C₁₁ = 475, C₁₂ = 123, C₁₃ = 120, C₃₃ = 425, C₄₄ = 186.", "A polycrystal, by Hill's mean: bulk modulus 233 GPa, shear modulus 177 GPa, Young's modulus 423 GPa, Poisson's ratio 0.20.", "With 162 k-points on the coarse mesh in place of 64, the bulk and shear moduli are 233 and 178 GPa, and single strains' stiffnesses move by up to 2%.", "Held at the hybrid's lattice and not its own, and with its atoms relaxed, r²SCAN gives a bulk modulus of 246 GPa and a shear modulus of 179 GPa."], "on_the_method": {"caveats": ["With 162 k-points on the coarse mesh in place of 64, the bulk and shear moduli are 233 and 178 GPa, and single strains' stiffnesses move by up to 2%."]}}, "run_times": {"this_calculation": ["r²SCAN relaxation in a fixed cell for the elastic constants, 5 runs (16 atoms, 1,200 k-points, 5 steps): 38 s to 2.1 min each on 16 vCPUs, summing to 6.0 min.", "HSEsol relaxation in a fixed cell for the elastic constants, 4 runs (16 atoms, 64 k-points): from 89 s to 4.5 min (both of those: 6 steps) on 16 vCPUs, summing to 11 min.", "r²SCAN single point for the elastic constants, 8 runs (16 atoms): from 4 s (64 k-points) to 10 s (162 k-points) on 4 vCPUs (AMD EPYC), summing to 49 s.", "r²SCAN single point for the elastic constants, 4 runs (16 atoms, 1,200 k-points): 9 to 38 s each on 16 vCPUs, summing to 83 s.", "HSEsol single point for the elastic constants, 4 runs (16 atoms, 162 k-points): 99 s to 4.4 min each on 16 vCPUs (AMD EPYC), summing to 11 min.", "Together these used 7.8 vCPU-hours."]}}